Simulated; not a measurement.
{"formula": "Sc3Mg2Ru", "space_group": "P4/mmm", "property": "Mössbauer parameters", "of": {"nucleus": "99Ru"}, "method": {"name": "r²SCAN", "program": "dft", "known_error": "In our tests its isomer shifts missed 11 measured ones by 0.06 mm/s on average, of a range of 1.9."}, "notes": ["The parameters are for atoms at rest. Velocities are for the γ ray of 89.4 keV. The coupling is eQVzz, for the excited level's tabulated quadrupole moment Q of +231 mb (Stone, IAEA, INDC(NDS)-0833, 2021).", "The isomer shift is against Ru metal, from the density at the nucleus by a straight line that is fitted to the measured shifts of 11 sites. Four of those are complex ions, which we calculated in salts of our own choice. We haven't compared this nucleus's calculated couplings with measured ones."], "values": {"sites": {"Ru": {"isomer_shift_mm_per_s": -0.02, "quadrupole_coupling_mm_per_s": 0.34, "Vzz_1e21_V_per_m2": 4.37, "asymmetry": 0, "Vzz_axis": "along c"}}}, "structure": {"cell": {"a": 3.253, "c": 12.044}, "sites": [["Sc", "1a", 0, 0, 0], ["Sc", "2g", 0, 0, 0.3745], ["Mg", "2h", 0.5, 0.5, 0.1821], ["Ru", "1d", 0.5, 0.5, 0.5]], "relaxed_in": "r²SCAN", "starting_structure": "a calculated one from the Alexandria database"}, "ground_state": {"method": "r²SCAN", "program": "dft", "energy_above_hull_meV_per_atom": 0, "magnetic_order": "none"}, "notes_on_the_results": {"notes": ["By Löwdin's projections, Ru's d orbitals hold 7.57 electrons, and dxy + dx²−y² − (dxz + dyz)/2 − dz² is −0.09, with z along the axis of Vzz. These counts move charge from anions to cations, so they compare only between sites with like neighbours, and to about 0.03 electron. A positive imbalance makes Vzz more positive, but uneven p orbitals, which aren't counted, often outweigh it."]}, "run_times": {"this_property": ["r²SCAN single point with electric field gradients (6 atoms, 3,240 k-points): 10 s on 16 vCPUs (AMD EPYC).", "r²SCAN single point with electric field gradients (6 atoms, 1,452 k-points): 17 s on 4 vCPUs (AMD EPYC).", "r²SCAN single point (6 atoms, 676 k-points): 13 s on 4 vCPUs (AMD EPYC).", "Together these used 4.7 vCPU-minutes."]}}